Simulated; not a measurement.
{"formula": "La3Fe2Ga3", "space_group": "C2/m", "property": "orbital make-up of the electronic states", "method": {"name": "r²SCAN, with Löwdin's projections of the states", "program": "our DFT code", "known_error": "In our tests on 61 crystals, our DFT code and VASP agreed within 0.05 eV on a centre and 1 point on a share nine times in ten, but another choice of orbitals often changes a share by 10 to 60% of itself, and typically moves a centre by 0.1 eV, or by 0.3 for an early metal's d and 0.7 for a metal's p."}, "notes": ["Our DFT code projects the states on free atoms' orbitals, made orthogonal by Löwdin's method, and our own script averages over energy, so counts and shares are approximate.", "A shell's centre is the mean energy of the middle 80% of its filled states, over all its element's atoms, and its marks are the means around their 10% and 90% points. Its count includes its share of the bonds, so a formally empty shell has one too.", "Energies are from the Fermi level, and states are counted down to −12 eV, or −17 for La 5d, Ga 4s and Ga 4p. A shell may have gaps between its marks, so its centre is a mean and needn't be a level. Weight in a distant band can pull a mark far out, and the centre too.", "Densities of states are of both spins, and are converged to about 5%, except beside narrow peaks and in dips. Those at the Fermi level are averaged over about 0.1 eV, so beside a steep edge they take in its tail.", "The rest of the states lies in shells that aren't named, such as most elements' outer s, or in no orbital, as between the atoms. Most metals' empty p shells aren't projected on, so their neighbours' counts and shares take in part of that weight.", "The d shell of La is wide enough to take in part of the neighbours' states, so its weight in the filled states and at the Fermi level can be too high.", "The f shell of La is empty in the free atom, so its count is mixed in from other states, and its weight in the filled states and at the Fermi level depends much on the projection.", "The remaining notes are on the crystal's structure and ground state.", "r²SCAN puts the magnetic metals Cr, Fe and Co too low in energy beside many of their compounds, so one that has been made can seem unstable, most of all where that element is among its competing phases.", "r²SCAN can give a metal moments that are too large, or that the real one lacks, and can choose the wrong order."], "values": {"filled_shells": {"La 5d": {"electrons_per_atom": 2.2, "centre_eV": -2.02, "lower_mark_eV": -5.8, "upper_mark_eV": -0.3}, "La 4f": {"electrons_per_atom": 0.2, "centre_eV": -1.24, "lower_mark_eV": -3.6, "upper_mark_eV": -0.2}, "Fe 3d": {"electrons_per_atom": 6.8, "centre_eV": -2.28, "lower_mark_eV": -3.7, "upper_mark_eV": -0.7}, "Ga 4s": {"electrons_per_atom": 1.2, "centre_eV": -6.22, "lower_mark_eV": -7.3, "upper_mark_eV": -3.5}, "Ga 4p": {"electrons_per_atom": 2.1, "centre_eV": -1.82, "lower_mark_eV": -4.2, "upper_mark_eV": -0.4}}, "states_at_the_fermi_level_per_eV_per_atom": 0.58, "mean_states_per_eV_per_atom_in_ranges_from_the_fermi_level": {"−1.5 to 0 eV": 0.88, "−0.3 to 0 eV": 0.67, "0 to 0.3 eV": 0.63, "0 to 1.5 eV": 0.88}, "shares_at_the_fermi_level_percent": {"La 5d": 39, "Ga 4p": 24, "Fe 3d": 22, "La 4f": 5, "Ga 4s": 2, "the rest": 7}, "states_at_the_fermi_level_per_eV_per_atom_of_its_element": {"La 5d": 0.6, "La 4f": 0.083, "Fe 3d": 0.52, "Ga 4s": 0.038, "Ga 4p": 0.38}}, "structure": {"cell": {"a": 17.017, "b": 4.186, "c": 5.216, "beta": 97.3}, "sites": [["La", "2a", 0, 0, 0], ["La", "4i", 0.1544, 0, 0.5613], ["Fe", "4i", 0.2215, 0, 0.0692], ["Ga", "2d", 0, 0.5, 0.5], ["Ga", "4i", 0.3576, 0, 0.941]], "relaxed_in": "r²SCAN", "starting_structure": "a calculated one from the Alexandria database"}, "ground_state": {"method": "r²SCAN", "program": "our DFT code", "energy_above_hull_meV_per_atom": 170, "magnetic_order": "ferromagnetic"}, "notes_on_the_results": {"notes": ["Within 1.5 eV of the Fermi level the density of states, per eV and atom and averaged over about 0.1 eV, is highest (1.16) at +1.40 eV. Within 1.5 eV of the Fermi level it is lowest (0.56) at +0.05 eV."]}, "run_times": {"this_property": ["Our DFT code, r²SCAN single point with density of states (8 atoms, 567 k-points, 3,328-point k-mesh for the density of states, spin-polarised): 2.3 min on 16 vCPUs (Intel Xeon)."]}}